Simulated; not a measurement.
{"formula": "K2BaAcF8", "space_group": "I-4m2", "property": "orbital make-up of the electronic states", "method": {"name": "r²SCAN, with Löwdin's projections of the states", "program": "our DFT code", "known_error": "In our tests on 61 crystals, our DFT code and VASP agreed within 0.05 eV on a centre and 1 point on a share nine times in ten, but another choice of orbitals often changes a share by 10 to 60% of itself, and typically moves a centre by 0.1 eV, or by 0.3 for an early metal's d and 0.7 for a metal's p."}, "notes": ["Our DFT code projects the states on free atoms' orbitals, made orthogonal by Löwdin's method, and our own script averages over energy, so counts and shares are approximate.", "A shell's centre is the mean energy of the middle 80% of its filled states, over all its element's atoms, and its marks are the means around their 10% and 90% points. Its count includes its share of the bonds, so a formally empty shell has one too.", "What a shell has below the lowest energy that is counted, as in the 2s bands of N, O and F, is left out, so its count can be short.", "Energies are from the Fermi level, and states are counted down to −12 eV, or −17 for K 3p and Ba 5p. A shell may have gaps between its marks, so its centre is a mean and needn't be a level. Weight in a distant band can pull a mark far out, and the centre too.", "Densities of states are of both spins, and are converged to about 5%, except beside narrow peaks and in dips. Those at the Fermi level are averaged over about 0.1 eV, so beside a steep edge they take in its tail.", "The empty d shell of K isn't projected on, though those of Ca, Sr and Ba are. So the other atoms' figures take in part of that weight, and can read up to about a fifth higher than they would beside one of those three.", "The rest of the states lies in shells that aren't named, such as most elements' outer s, or in no orbital, as between the atoms. Most metals' empty p shells aren't projected on, so their neighbours' counts and shares take in part of that weight.", "The empty d shell of Ba is projected on for the shares, and not for the counts.", "The d shells of Ba and Ac are wide enough to take in part of the neighbours' states, so their weight in the filled states and at the Fermi level can be too high.", "The f shell of Ac is empty in the free atom, so its count is mixed in from other states, and its weight in the filled states and at the Fermi level depends much on the projection.", "These states are calculated without spin–orbit coupling, which would split Ba 5p.", "The remaining notes are on the crystal's structure and ground state.", "r²SCAN can give a metal moments that are too large, or that the real one lacks, and can choose the wrong order."], "caution": "The crystal's structure or ground state is in some doubt; see the notes after the results.", "structure": {"cell": {"a": 6.129, "c": 12.176}, "sites": [["K", "2a", 0, 0, 0], ["K", "2c", 0, 0.5, 0.25], ["Ba", "2b", 0, 0, 0.5], ["Ac", "2d", 0, 0.5, 0.75], ["F", "16j", 0.2291, 0.2612, 0.63]], "relaxed_in": "r²SCAN", "starting_structure": "a calculated one from the Alexandria database"}, "values": {"filled_shells": {"K 3p": {"electrons_per_atom": 6.0, "centre_eV": -8.84, "lower_mark_eV": -8.9, "upper_mark_eV": -8.8}, "Ba 5p": {"electrons_per_atom": 5.9, "centre_eV": -8.0, "lower_mark_eV": -8.0, "upper_mark_eV": -6.5}, "Ac 6d": {"electrons_per_atom": 0.8, "centre_eV": -1.42, "lower_mark_eV": -2.1, "upper_mark_eV": -1.0}, "Ac 5f": {"electrons_per_atom": 0.4, "centre_eV": -0.86, "lower_mark_eV": -2.6, "upper_mark_eV": -0.2}, "F 2p": {"electrons_per_atom": 5.6, "centre_eV": -0.76, "lower_mark_eV": -1.5, "upper_mark_eV": -0.2}}, "states_at_the_fermi_level_per_eV_per_atom": null, "mean_states_per_eV_per_atom_in_ranges_from_the_fermi_level": {"−1.5 to 0 eV": 2.36, "−0.3 to 0 eV": 2.48, "0 to 0.3 eV": 0.26, "0 to 1.5 eV": 0.052}, "shares_at_the_fermi_level_percent": {"F 2p": 95, "Ac 5f": 1, "the rest": 4}, "states_at_the_fermi_level_per_eV_per_atom_of_its_element": null}, "ground_state": {"method": "r²SCAN", "program": "our DFT code", "energy_above_hull_meV_per_atom": 78, "magnetic_order": "ferromagnetic", "kind_of_order_is_decided_in_this_method": false}, "notes_on_the_results": {"notes": ["No value is given for the states at the Fermi level, since the states vary too steeply with energy there for an average to describe them.", "Within 1.5 eV of the Fermi level the density of states, per eV and atom and averaged over about 0.1 eV, is highest (3.60) at −0.40 eV. It stays above half of that from −1.03 to −0.03 eV. Within 1.5 eV of the Fermi level it is lowest (0.000) at the upper end of that range.", "The remaining notes are on the crystal's structure and ground state.", "The magnetic order is undecided, since a rougher run with opposed spins, which are slight within the atomic spheres, ended near or below parallel spins and wasn't followed up.", "The ground state's Fermi level lies less than 0.1 eV below a gap of about 7.6 eV, with 1 hole between them for every 12 atoms. The crystal's carriers and moments are those of holes in its anions' p bands. A functional without exact exchange spreads such holes too far, and so can a hybrid on the same symmetric structure. A real crystal would probably trap them, on single anions or in bonds between two, and not be a magnetic metal."]}, "run_times": {"this_property": ["Our DFT code, r²SCAN single point with density of states, 2 runs (12 atoms, 7×7×7 k-mesh, 12×12×12 k-mesh for the density of states, spin-polarised): 2.0 to 2.4 min each on 16 vCPUs (Intel Xeon).", "Of these, the runs added for the analysis of the shells (methods run: r²SCAN) used 31 vCPU-minutes.", "Of these, the runs added for the analysis of the Fermi level (methods run: r²SCAN) used 38 vCPU-minutes.", "A calculation may also rest on runs that weren't added for it."]}}